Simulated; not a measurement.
{"formula": "Ti5Ga3", "space_group": "P6_3/mcm", "property": "surface energy and work function", "of": {"face": "(0 0 0 1)", "terminations": ["Ti3Ga3, with 2 Ti at 1.33 Å beneath it as cut", "2 Ti, with Ti3Ga3 at 1.33 Å beneath it as cut"]}, "method": {"name": "r²SCAN on a slab", "program": "dft", "known_error": "In our r²SCAN tests on four faces of Fe and Ni, work functions were 0.25 to 1.0 eV too low, and Fe's mean surface energy matched measurement; other magnets' are untested."}, "notes": ["The slab was started in the crystal's magnetic order, and no other was tried at the face.", "The surface stress is rough: in our test on one face of a metal, it went from 0.8 to 1.9 N/m with the mesh and the thickness.", "The moments are sizes, for each element's outermost atoms, however deep those lie. Each is within a sphere whose radius is about 0.4 of its atom's shortest bond, so a change in that bond at the face changes the value by that alone.", "The cut breaks 28.2 Ti–Ti (2.65 to 3.23 Å), 24.2 Ti–Ga (2.68 to 2.90 Å) and 6.0 Ga–Ga (3.10 Å) bonds per nm², for the two new faces together.", "The slab's two sides differ, so its energy and stress are their means, and any pair of numbers is in the order of the terminations.", "The slab is bare and stoichiometric. A learned potential (PET-OMat) chose its cut and starting positions, from which r²SCAN relaxed it, with its middle held. A reconstruction may have been missed, and no other thickness was tried.", "The remaining notes are on the crystal's structure and ground state.", "A real form can lie above another if it is made at high pressure or temperature. DFT can also misrank two forms, as r²SCAN puts rutile above anatase, and hcp Co above bcc.", "r²SCAN can give a metal moments that are too large, or that the real one lacks, and can choose the wrong order."], "caution": "Some of these results are doubtful; see the notes after them.", "structure": {"cell": {"a": 7.572, "c": 5.303}, "sites": [["Ti", "4d", "1/3", "2/3", 0], ["Ti", "6g", 0.239, 0, 0.25], ["Ga", "6g", 0.6059, 0, 0.25]], "relaxed_in": "r²SCAN", "starting_structure": "a calculated one from the Materials Project", "slab": {"atoms": 32, "thickness_A": 10.6, "surface_cell": {"a": 7.57, "b": 7.57, "gamma": 120.0}}}, "values": {"mean_surface_energy_J_per_m2": 1.85, "work_function_eV": [4.36, 3.04], "mean_tensile_surface_stress_averaged_over_directions_N_per_m": 0.5, "outer_atoms_move_out_from_slab_middle_A": [{"Ti": -0.26, "Ga": -0.01}, {"Ti": -0.09}], "moment_within_spheres_of_topmost_atoms_μB": [{"Ti": 0.73}, {"Ti": 1.15}], "their_moment_within_spheres_in_the_crystal_μB": [{"Ti": 0.15}, {"Ti": 0.47}]}, "ground_state": {"method": "r²SCAN", "program": "dft", "energy_above_hull_meV_per_atom": 26, "magnetic_order": "ferromagnetic"}, "notes_on_the_results": {"notes": ["Those differ slightly, which adds to the error of any difference between the runs, and can by itself fail a check.", "Another cut of this face gives 1.84 J/m².", "The remaining notes are on the crystal's structure and ground state.", "The crystal lies 26 meV per atom above another structure of this formula, one from the Materials Project in space group I4/mcm."]}, "run_times": {"this_property": ["The learned potential PET-OMat, first guess at the structure, which DFT may not use (16 atoms): 9 s on 4 vCPUs (AMD EPYC).", "The learned potential PET-OMat, screening and relaxations of candidate slabs, 4 runs (at most 96 atoms): from 33 s (1 face) to 4.5 min (11 faces) on 16 vCPUs, summing to 8.1 min.", "r²SCAN relaxation in a fixed cell, 5 runs (spin-polarised, cell with vacuum): from 43 s (32 atoms, 25 k-points, 5 steps) to 3.9 min (48 atoms, 20 k-points, 6 steps) on 16 vCPUs (AMD EPYC), summing to 11 min.", "r²SCAN single point, 9 runs (spin-polarised): from 25 s (16 atoms, 832 k-points) to 4.7 min (48 atoms, 48 k-points, cell with vacuum) on 16 vCPUs (AMD EPYC), summing to 20 min.", "r²SCAN relaxation in a fixed cell, with its SCF unconverged (32 atoms, 35 k-points, spin-polarised, cell with vacuum): 12 min on 16 vCPUs (AMD EPYC).", "r²SCAN relaxation in a fixed cell (32 atoms, 35 k-points, spin-polarised, cell with vacuum, 4 steps): 33 min on 32 vCPUs (AMD EPYC).", "Together these used 31 vCPU-hours.", "These runs were for 6 cuts of its faces together."]}}